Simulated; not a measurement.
{"formula": "Fe2CuGe2", "space_group": "Pmma", "property": "electric field gradients and quadrupole couplings", "method": {"name": "r²SCAN", "program": "dft", "known_error": "In our tests on 74 crystals, none a known magnet or with a U, 83 quadrupole couplings lay typically 10% from the measured ones, but small ones can be far off, and in four salts with nearly degenerate d orbitals Fe's Mössbauer splittings were mostly 1.6 to 3 times too large."}, "notes": ["The gradients are for atoms at rest. Vzz is the tensor's principal value of largest size. A coupling is the size of eQVzz/h, for the isotope's tabulated quadrupole moment Q (Stone, IAEA, INDC(NDS)-0833, 2021). A site's number counts its element's sites in the structure's order.", "The gradients are those of the magnetic state, whose order, uneven filling of the orbitals or slight distortion can give a site a gradient or an asymmetry that the structure's symmetry forbids. Where it makes a site's atoms differ, the largest is given. An NQR line leaves out the hyperfine field of that order, which would split it.", "The remaining notes are on the crystal's structure and ground state.", "r²SCAN puts the magnetic metals Cr, Fe and Co too low in energy beside many of their compounds, so one that has been made can seem unstable, most of all where that element is among its competing phases.", "r²SCAN can give a metal moments that are too large, or that the real one lacks, and can choose the wrong order."], "caution": "The crystal's structure or ground state is in some doubt; see the notes after the results.", "values": {"sites": {"Fe1": {"Vzz_1e21_V_per_m2": -3.19, "asymmetry": 0.75}, "Fe2": {"Vzz_1e21_V_per_m2": 3.94, "asymmetry": 0.66}, "Cu": {"Vzz_1e21_V_per_m2": 4.32, "asymmetry": 0.02, "Vzz_axis": "at 69° to its shortest bond (to Cu)", "isotope": "63Cu", "quadrupole_coupling_size_MHz": 23.0, "highest_NQR_line_MHz": 11.5}, "Ge1": {"Vzz_1e21_V_per_m2": 15.4, "asymmetry": 0.43, "isotope": "73Ge", "quadrupole_coupling_size_MHz": 73.0, "highest_NQR_line_MHz": 12.0}, "Ge2": {"Vzz_1e21_V_per_m2": -14.7, "asymmetry": 0.6, "isotope": "73Ge", "quadrupole_coupling_size_MHz": 69.7, "highest_NQR_line_MHz": 11.3}}}, "structure": {"cell": {"a": 4.918, "b": 3.97, "c": 6.92}, "sites": [["Fe", "2a", 0, 0, 0], ["Fe", "2e", 0.25, 0, 0.3447], ["Cu", "2d", 0, 0.5, 0.5], ["Ge", "2e", 0.25, 0, 0.6913], ["Ge", "2f", 0.25, 0.5, 0.1356]], "relaxed_in": "r²SCAN", "starting_structure": "a measured one from the Crystallography Open Database"}, "ground_state": {"method": "r²SCAN", "program": "dft", "energy_above_hull_meV_per_atom": 52, "magnetic_order": "antiferromagnetic"}, "notes_on_the_results": {"notes": ["Among the atoms of Cu, Vzz lies along 2 different directions.", "By Löwdin's projections, Cu's d orbitals hold 9.72 electrons, and dxy + dx²−y² − (dxz + dyz)/2 − dz² is −0.02, with z along the axis of Vzz. These counts move charge from anions to cations, so they compare only between sites with like neighbours, and to about 0.03 electron. A positive imbalance makes Vzz more positive, but uneven p orbitals, which aren't counted, often outweigh it.", "At Fe1, Fe2, Ge1 and Ge2, a coarser mesh of k-points may change the gradient by up to a quarter, or by 0.04 × 10²¹ V/m² where it is small.", "The remaining notes are on the crystal's structure and ground state.", "Against the structure on which the magnetic orders were first compared, the lowest one's relaxation strains the crystal by up to 2.6% and shifts atoms by up to 0.12 Å."]}, "run_times": {"this_property": ["r²SCAN single point with electric field gradients, 2 runs (20 atoms, spin-polarised): 72 s (320 k-points) and 75 s (704 k-points) on 16 vCPUs (AMD EPYC).", "r²SCAN single point (20 atoms, 320 k-points, spin-polarised): 56 s on 16 vCPUs (AMD EPYC).", "Together these used 54 vCPU-minutes."]}}